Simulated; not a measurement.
{"formula": "Y4ZrN5", "space_group": "I4/m", "property": "surface energy and work function", "of": {"face": "(1 0 0)", "terminations": ["Y, with N at 0.09 Å beneath it as cut", "YN, with ZrN at 0.74 Å beneath it as cut"]}, "method": {"name": "r²SCAN on a slab", "program": "dft", "known_error": "In our r²SCAN tests, work functions were 0.2 eV too low on average and up to 0.7 (37 faces of 16 crystals), and five elements' mean surface energies within 21% of measurement; compounds' are untested."}, "notes": ["Those differ slightly, which adds to the error of any difference between the runs, and can by itself fail a check.", "The surface stress is rough: in our test on one face of a metal, it went from 0.8 to 1.9 N/m with the mesh and the thickness.", "The cut breaks 24.5 Y–Y (3.40 to 3.42 Å), 19.0 Y–N (2.40 to 2.52 Å), 13.6 Y–Zr (3.41 Å) and 2.7 Zr–N (2.30 Å) bonds per nm², for the two new faces together.", "The slab's two sides differ, so its energy and stress are their means, and any pair of numbers is in the order of the terminations.", "The slab is bare and stoichiometric. A learned potential (PET-OMat) chose its cut and starting positions, from which r²SCAN relaxed it, with its middle held. A reconstruction may have been missed, and no other thickness was tried."], "structure": {"cell": {"a": 7.617, "c": 4.824}, "sites": [["Y", "8h", 0.2008, 0.3996, 0], ["Zr", "2a", 0, 0, 0], ["N", "2b", 0, 0, 0.5], ["N", "8h", 0.0953, 0.7132, 0]], "relaxed_in": "r²SCAN", "starting_structure": "a calculated one from the Alexandria database", "slab": {"atoms": 30, "thickness_A": 11.4, "surface_cell": {"a": 4.82, "b": 7.62, "gamma": 90.0}}}, "values": {"mean_surface_energy_J_per_m2": 1.64, "work_function_eV": [1.44, 1.69], "mean_tensile_surface_stress_averaged_over_directions_N_per_m": 1.5, "outer_atoms_move_out_from_slab_middle_A": [{"Y": -0.05}, {"N": -0.05, "Y": -0.03}]}, "ground_state": {"method": "r²SCAN", "program": "dft", "energy_above_hull_meV_per_atom": 9, "magnetic_order": "none"}, "notes_on_the_results": {"notes": ["Another cut of this face gives 1.71 J/m², as the mean of its two sides.", "Another cut of this face gives 1.74 J/m²."]}, "run_times": {"this_property": ["The learned potential PET-OMat, first guess at the structure, which DFT may not use (10 atoms): 13 s on 4 vCPUs (Intel Xeon).", "The learned potential PET-OMat, screening and relaxations of candidate slabs, 3 runs (at most 112 atoms): from 42 s (1 face) to 2.6 min (14 faces) on 16 vCPUs, summing to 4.0 min.", "r²SCAN relaxation in a fixed cell, 2 runs (cell with vacuum, 6 steps): 1.9 min (50 atoms, 25 k-points) and 5.5 min (30 atoms, 40 k-points) on 4 vCPUs (Intel Xeon).", "r²SCAN single point, 3 runs: from 61 s (10 atoms, 1,872 k-points) to 7.2 min (50 atoms, 64 k-points, cell with vacuum) on 4 vCPUs, summing to 9.3 min.", "r²SCAN single point (10 atoms, 1,728 k-points): 51 s on 16 vCPUs (Intel Xeon Platinum 8488C).", "r²SCAN single point (30 atoms, 96 k-points, cell with vacuum): 5 s on one H100 GPU.", "r²SCAN relaxation in a fixed cell, 3 runs (cell with vacuum): from 40 s (30 atoms, 64 k-points, 7 steps) to 1.7 min (60 atoms, 24 k-points, 6 steps) on 16 vCPUs (AMD EPYC), summing to 3.6 min.", "r²SCAN single point (30 atoms, 144 k-points, cell with vacuum): 51 s on 16 vCPUs (AMD EPYC).", "r²SCAN single point, 3 runs: from 55 s (20 atoms, 864 k-points) to 2.0 min (60 atoms, 48 k-points, cell with vacuum) on 16 vCPUs (AMD EPYC), summing to 4.3 min.", "Together these used 4.8 vCPU-hours and 5 s of an H100.", "These runs were for 5 cuts of its faces together."]}}